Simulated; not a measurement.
{"formula": "Ca4AgSn3", "space_group": "P4/mmm", "property": "Bader charges", "method": {"name": "r²SCAN, with Bader's analysis of the density", "program": "our DFT code", "known_error": "In our tests on over 100 crystals, our DFT code's and VASP's mean charges of an element differed by 0.01 e in the median, and by about 0.3 e at most, in perchlorates, where our DFT code's match a calculation with all the electrons."}, "notes": ["Sites are numbered by element in the order of the structure's list, and are given only where an element's atoms differ by 0.05 e or more.", "A Bader charge is not an oxidation state: in a salt it's usually smaller, and in an alloy it also counts how the atoms share the space.", "Our own script averages the atoms' charges, and gives any maximum of the density on a bond between two like atoms of a non-metal or metalloid to those atoms.", "Electrons between the atoms, as in an electride, count as an atom's unless the density has a maximum there.", "The values leave out spin–orbit coupling."], "values": {"mean_charges_e": {"Ca": 1.34, "Ag": -0.99, "Sn": -1.45}, "charges_of_unlike_sites_e": {"Sn1": -1.46, "Sn2": -1.62, "Sn3": -1.28}, "mean_basin_volumes_Å3": {"Ca": 15.1, "Ag": 33.1, "Sn": 41.8}}, "structure": {"cell": {"a": 5.336, "c": 7.685}, "sites": [["Ca", "4i", 0, 0.5, 0.2444], ["Ag", "1a", 0, 0, 0], ["Sn", "1b", 0, 0, 0.5], ["Sn", "1c", 0.5, 0.5, 0], ["Sn", "1d", 0.5, 0.5, 0.5]], "relaxed_in": "r²SCAN", "starting_structure": "a calculated one from the Alexandria database"}, "ground_state": {"method": "r²SCAN", "program": "our DFT code", "energy_above_hull_meV_per_atom": 74, "magnetic_order": "none"}, "run_times": {"this_property": ["Our DFT code, r²SCAN single point with Bader charges (8 atoms, 392 k-points): 17 s on 4 vCPUs (AMD EPYC)."]}}